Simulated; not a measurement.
{"material": "amorphous GeO₂", "defect": "interstitial Cu", "method": "These results are calculated by density functional theory, in the hybrid HSE06 unless a key names another functional. The film is modelled by 6 periodic cells, with no surface, which were chosen from 11 for a low energy and a wide gap. First the learned potential PET-MAD-S 1.6 quenched them from the melt at about 60 K/ps, with springs to keep hot anions from pairing. r²SCAN then aged each by keeping whichever of over 100 local disturbances lowered it, and r²SCAN+rVV10 relaxed it to zero stress. Plain r²SCAN then relaxed its atoms once more. Each site is a random hollow of a cell. The film only relaxes about the defect, and isn't melted or annealed with it, so an impurity that was there during growth may be bonded otherwise. The search can move the defect by a bond or more, and to another place at each charge. Our plane-wave PAW DFT code relaxed each charge at fixed volume and spin, first in r²SCAN (500 eV) from distorted starts and from the neighbouring charges' structures, and then in HSE06 (450 eV) from the best of those, at the k-point (¼, ¼, ¼), with Γ too for the band edges. Spin–orbit coupling and zero-point motion are left out. Charged cells have Kumagai and Oba's correction, and vertical levels that of Gake et al., both in our own code, with the film's dielectric constants from perturbation theory in r²SCAN, at Γ in one to three of its cells. A carrier that is trapped away from the defect gets a point charge of its own, even in a neutral cell. Where such a neutral has one pair and no spin, the defect's point charge is shifted by the dipole of the ions' moves. With a distant carrier the correction is rough, and can be off by more than the error stated below.", "known_error": "In our tests, mostly on vacancies, H and main-group guests in oxides and nitrides, a site's thermodynamic level in HSE06 moved by 0.05 eV in VASP at the same structures (root mean square), by 0.2 in a cell four times as large, and by 0.2 with 60% more starts, which moved a mean of six sites by 0.1. Most hardly moved, and a few by 1 eV or more. Those starts moved HSE06's vertical levels by 0.4 eV, and formation energies in both HSE06 and r²SCAN by 0.2, apart from two sites in Si₃N₄. Where we compared them, HSE06's gaps of such cells lay from about 1.5 eV under measured ones (SiO₂ and AlN) to about 1 over (Nb₂O₅), so whether a level near an edge is in a real film's gap isn't settled.", "check_against_measurements": "In HSE06, eleven vertical levels in amorphous oxides were 0.9 eV from measured absorption, photoemission and detrapping energies (root mean square), which misses our bar of 0.6, though an absorption also has the attraction that these leave out. The error in a change was 1.2 eV, against 2.1 for predicting none. HSE06's thermodynamic levels in two silicate glasses failed against redox potentials in melts: under 80% of pairs were in order, and changes were worse than predicting none. A melt compensates each charge and these cells don't, and the errors follow the defect's charge, by about 1 eV for each unit.", "definitions": "A level is the Fermi level at which two relaxed charges are equal in energy, whatever barrier lies between them. A vertical level keeps the atoms of its first charge, and has no attraction between electron and hole. Each method's edges are its own highest filled and lowest empty levels of the same cell with nothing added. They can be tail states, and they and the film's own traps can lie on the miscoordinated atoms that a fast quench leaves. U is the level at which a charge gains an electron less that at which it loses one. It is given only at sites where every carrier is on or beside the defect, and the spin on the Cu changes in both steps with no bond between anions made or broken, so its mean needn't be the difference of the mean levels. A carrier counts as spread if under about half of it lies in a sphere of 15 atoms' volume. So small a cell can't hold a shallow, hydrogen-like state. A state with no unpaired electron is spin-restricted. Some vertical levels' final states were also tried with two unpaired electrons, of parallel or opposed spins, and the lowest that is on or beside the defect counts. Each method has its own state of each charge, which is the lowest that it found before any correction, except that one with a spread carrier has to be 0.7 eV lower to count, and one with a carrier trapped elsewhere 0.5 eV. Charges that weren't tried can be lower, as the film itself can trap further carriers. A bond is any contact within 0.45 Å of the covalent radii's sum that no third atom bridges at over 80°. But two cations, or two anions, that have two N or O neighbours in common count as bonded only if they share a filled orbital near the gap. Formation energies have the Fermi level at the method's own valence edge, and exchange atoms with fcc Cu. They leave out what the glass itself gained, where undoing the defect shows a gain. If the Cu held all the change, its formal valence would be the charge.", "charges_tried": ["+2", "+1", "0", "−1"], "charges_left_out_as_too_large_for_the_cell": ["+3"], "sites": 6, "levels": [{"charges": "+2/+1", "above_valence_edge_in_hse06_ev": {"mean": 1.49, "standard_deviation": 0.48, "sites": 6}, "below_conduction_edge_in_hse06_ev": {"mean": 3.74, "standard_deviation": 0.5, "sites": 6}, "above_valence_edge_by_site_in_hse06_ev": [1.39, 1.14, 1.03, 1.42, 2.37, 1.57], "above_valence_edge_in_r2scan_ev": {"mean": 0.7, "standard_deviation": 0.48, "sites": 6}}, {"charges": "+1/0", "above_valence_edge_in_hse06_ev": {"mean": 4.63, "standard_deviation": 0.31, "sites": 6}, "below_conduction_edge_in_hse06_ev": {"mean": 0.59, "standard_deviation": 0.34, "sites": 6}, "above_valence_edge_by_site_in_hse06_ev": [4.68, 4.47, 5.0, 4.68, 4.86, 4.1], "above_valence_edge_where_all_carriers_are_on_or_beside_the_defect_in_hse06_ev": {"mean": 4.56, "standard_deviation": 0.29, "sites": 5}, "above_valence_edge_in_r2scan_ev": {"mean": 3.47, "standard_deviation": 0.33, "sites": 6}, "notes_on_hse06": ["At 1 of the 6 sites a carrier lies mainly on the film's atoms beyond the defect's first neighbours at charge 0, in a trap that the film has anyway or that the defect made."]}, {"charges": "0/−1", "above_valence_edge_in_hse06_ev": {"mean": 3.99, "standard_deviation": 0.28, "sites": 6}, "below_conduction_edge_in_hse06_ev": {"mean": 1.23, "standard_deviation": 0.28, "sites": 6}, "above_valence_edge_by_site_in_hse06_ev": [4.11, 4.13, 3.99, 3.99, 3.46, 4.28], "above_valence_edge_where_all_carriers_are_on_or_beside_the_defect_in_hse06_ev": {"mean": 3.99, "standard_deviation": 0.31, "sites": 5}, "above_valence_edge_in_r2scan_ev": {"mean": 3.12, "standard_deviation": 0.27, "sites": 6}, "notes_on_hse06": ["At 1 of the 6 sites a carrier lies mainly on the film's atoms beyond the defect's first neighbours at charge 0 and −1, in a trap that the film has anyway or that the defect made."]}, {"charges": "+1/−1", "above_valence_edge_in_hse06_ev": {"mean": 4.31, "standard_deviation": 0.13, "sites": 6}, "below_conduction_edge_in_hse06_ev": {"mean": 0.91, "standard_deviation": 0.15, "sites": 6}, "above_valence_edge_by_site_in_hse06_ev": [4.39, 4.3, 4.5, 4.34, 4.16, 4.19], "above_valence_edge_where_all_carriers_are_on_or_beside_the_defect_in_hse06_ev": {"mean": 4.28, "standard_deviation": 0.1, "sites": 5}, "above_valence_edge_in_r2scan_ev": {"mean": 3.29, "standard_deviation": 0.1, "sites": 6}, "notes_on_hse06": ["At 1 of the 6 sites a carrier lies mainly on the film's atoms beyond the defect's first neighbours at charge −1, in a trap that the film has anyway or that the defect made."]}], "vertical_levels": [{"from_charge": "+2", "to_charge": "+1", "above_valence_edge_in_hse06_ev": {"mean": 2.78, "standard_deviation": 0.51, "sites": 6}, "below_conduction_edge_in_hse06_ev": {"mean": 2.45, "standard_deviation": 0.54, "sites": 6}, "above_valence_edge_by_site_in_hse06_ev": [2.71, 2.39, 2.07, 3.15, 3.46, 2.89]}, {"from_charge": "+1", "to_charge": "+2", "above_valence_edge_in_hse06_ev": {"mean": 0.16, "standard_deviation": 0.61, "sites": 4}, "below_conduction_edge_in_hse06_ev": {"mean": 5.0, "standard_deviation": 0.59, "sites": 4}, "above_valence_edge_by_site_in_hse06_ev": [null, null, -0.09, -0.3, 1.07, -0.04], "notes_on_hse06": ["At 2 of the 6 sites there is no value, as a carrier lay away from the defect, the orbital nearest the gap wasn't the defect's, the changed state wasn't found on it, or a calculation failed. Any mean leaves such sites out.", "At 3 of the 6 sites it lies within the valence band."]}, {"from_charge": "0", "to_charge": "+1", "above_valence_edge_in_hse06_ev": {"mean": 1.17, "standard_deviation": 0.53, "sites": 5}, "below_conduction_edge_in_hse06_ev": {"mean": 4.07, "standard_deviation": 0.6, "sites": 5}, "above_valence_edge_by_site_in_hse06_ev": [1.05, 0.39, null, 1.14, 1.38, 1.86], "notes_on_hse06": ["At 1 of the 6 sites there is no value, as a carrier lay away from the defect, the orbital nearest the gap wasn't the defect's, the changed state wasn't found on it, or a calculation failed. Any mean leaves such sites out."]}, {"from_charge": "0", "to_charge": "−1", "above_valence_edge_in_hse06_ev": {"mean": 5.34, "standard_deviation": 0.29, "sites": 5}, "below_conduction_edge_in_hse06_ev": {"mean": -0.1, "standard_deviation": 0.29, "sites": 5}, "above_valence_edge_by_site_in_hse06_ev": [5.23, 5.7, null, 5.04, 5.15, 5.6], "notes_on_hse06": ["At 2 of the 6 sites it lies within the conduction band.", "At 1 of the 6 sites there is no value, as a carrier lay away from the defect, the orbital nearest the gap wasn't the defect's, the changed state wasn't found on it, or a calculation failed. Any mean leaves such sites out."]}, {"from_charge": "−1", "to_charge": "0", "above_valence_edge_in_hse06_ev": {"mean": 2.17, "standard_deviation": 0.34, "sites": 5}, "below_conduction_edge_in_hse06_ev": {"mean": 3.07, "standard_deviation": 0.3, "sites": 5}, "above_valence_edge_by_site_in_hse06_ev": [2.55, 2.22, null, 2.28, 1.61, 2.18], "notes_on_hse06": ["At 1 of the 6 sites there is no value, as a carrier lay away from the defect, the orbital nearest the gap wasn't the defect's, the changed state wasn't found on it, or a calculation failed. Any mean leaves such sites out."]}], "u_by_charge_in_hse06_ev": {"+1": {"mean": 2.98, "standard_deviation": 0.43, "sites": 5}, "0": {"mean": -0.57, "standard_deviation": 0.57, "sites": 5}}, "states_in_hse06": [{"charge": "+2", "sites_by_where_its_carriers_lie": {"on or beside the defect": 6}, "sites_where_it_is_the_lowest_of_the_charges_tried_somewhere_in_the_gap": 6, "sites_by_unpaired_electrons": {"1": 6}, "sites_by_element_with_most_spin": {"Cu": 6}, "spin_on_the_added_Cu_where_the_state_has_unpaired_electrons": {"mean": 0.79, "standard_deviation": 0.02, "sites": 6}, "bonds_of_the_added_Cu": {"O": {"mean_number": 3.8, "mean_length_angstrom": 2.02}}, "formation_energy_in_r2scan_ev": {"mean": -2.08, "standard_deviation": 0.62, "sites": 6}}, {"charge": "+1", "sites_by_where_its_carriers_lie": {"on or beside the defect": 6}, "sites_where_it_is_the_lowest_of_the_charges_tried_somewhere_in_the_gap": 6, "sites_by_unpaired_electrons": {"0": 6}, "bonds_of_the_added_Cu": {"O": {"mean_number": 2.3, "mean_length_angstrom": 2.02}}, "formation_energy_in_r2scan_ev": {"mean": -1.38, "standard_deviation": 0.17, "sites": 6}}, {"charge": "0", "sites_by_where_its_carriers_lie": {"on or beside the defect": 5, "some trapped elsewhere in the film": 1}, "sites_where_it_is_the_lowest_of_the_charges_tried_somewhere_in_the_gap": 1, "sites_by_unpaired_electrons": {"1": 6}, "sites_by_element_with_most_spin": {"Cu": 5, "Ge": 1}, "the_guests_spin_and_bonds_are_of": "the 5 of these sites with no carrier elsewhere", "spin_on_the_added_Cu_where_the_state_has_unpaired_electrons": {"mean": 0.54, "standard_deviation": 0.13, "sites": 5}, "bonds_of_the_added_Cu": {"O": {"mean_number": 2.4, "mean_length_angstrom": 1.92}, "Ge": {"mean_number": 0.8, "mean_length_angstrom": 2.35}}, "formation_energy_in_r2scan_ev": {"mean": 2.09, "standard_deviation": 0.3, "sites": 6}}, {"charge": "−1", "sites_by_where_its_carriers_lie": {"on or beside the defect": 5, "some trapped elsewhere in the film": 1}, "sites_where_it_is_the_lowest_of_the_charges_tried_somewhere_in_the_gap": 6, "sites_by_unpaired_electrons": {"0": 6}, "the_guests_spin_and_bonds_are_of": "the 5 of these sites with no carrier elsewhere", "bonds_of_the_added_Cu": {"O": {"mean_number": 1.0, "mean_length_angstrom": 1.87}, "Ge": {"mean_number": 1.0, "mean_length_angstrom": 2.22}}, "formation_energy_in_r2scan_ev": {"mean": 5.21, "standard_deviation": 0.28, "sites": 6}}], "film": {"cells": 6, "atoms_in_a_cell": {"Ge": 36, "O": 72}, "atoms_of_all_its_cells_by_number_of_bonds_in_r2scan": {"Ge": {"4": 215, "5": 1}, "O": {"2": 431, "3": 1}}, "density_in_r2scan_rvv10_g_per_cm3": 3.62, "static_dielectric_constant_in_r2scan": 5.36, "electronic_dielectric_constant_in_r2scan": 2.6, "gap_in_hse06_ev": 5.22, "gap_in_r2scan_ev": 3.94, "cells_found_to_trap_one_hole_stably_with_nothing_added_in_hse06": "6 of 6", "level_of_that_hole_above_valence_edge_in_hse06_ev": {"mean": 0.5, "standard_deviation": 0.11, "sites": 6}, "cells_found_to_trap_one_electron_stably_with_nothing_added_in_hse06": "1 of 6"}, "run_times": ["a batch of r²SCAN relaxations in our DFT code, 156 runs (108 to 109 atoms): 17 to 1,982 s each on 16 vCPUs (AMD EPYC).", "a batch of r²SCAN single points in our DFT code, 6 runs (108 atoms): 11 to 20 s each on 16 vCPUs (AMD EPYC).", "a batch of HSE06 relaxations in our DFT code, 44 runs (108 to 109 atoms): 111 to 1,274 s each on 16 vCPUs (AMD EPYC, Intel Xeon).", "a batch of HSE06 single points in our DFT code, 12 runs (108 to 109 atoms): 38 to 7,696 s each on 16 vCPUs (AMD EPYC).", "a further HSE06 single point in our DFT code, 2 runs (109 atoms): 633 to 744 s each on 8 vCPUs (Intel Xeon)."]}